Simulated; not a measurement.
{"formula": "LiRa2ReO6", "space_group": "Fm-3m", "property": "refractive index and optical absorption", "method": {"name": "r²SCAN by independent particles, moved to HSE06's gap, without excitons, local fields, phonons or spin–orbit coupling", "program": "dft", "known_error": "In our tests on 54 crystals with direct gaps over 1.2 eV, it missed the refractive index measured below the gap by 3% on average, while Abbe numbers were about a quarter too high, and absorption near the edge was often only half the measured."}, "notes": ["If p, d or f levels of Re form a band edge, spin–orbit coupling mixes them, which can brighten a weak or forbidden transition, though not one that parity forbids.", "The onsets share the error of HSE06's gap. In our tests on 25 oxides of early transition metals to which it gave 2 to 4 eV, HSE06 missed the measured gap, mostly an edge of absorption, by 0.4 eV on average, and was usually too wide.", "The remaining notes are on the crystal's structure and ground state.", "Nearly all the compounds of Ra from which the hull is built are copies of like elements' compounds, so a missing competing phase is likelier than usual.", "The gap in r²SCAN is typically 20 to 30% too narrow, by our tests."], "values": {"refractive_index_at_long_wavelengths": 2.21, "electronic_permittivity": 4.87, "refractive_index_at_589_nm": 2.31, "abbe_number": 15, "onset_of_direct_absorption_at_1_per_μm_eV": 3.65, "onset_above_band_gap_eV": 0.33, "onset_of_direct_absorption_at_10_per_μm_eV": 3.85, "direct_absorption_at_589_nm_per_μm": 0, "efficiency_of_an_ideal_solar_cell_0.5_μm_thick_by_direct_absorption_percent": 0.9}, "structure": {"cell": {"a": 8.289}, "sites": [["Li", "4a", 0, 0, 0], ["Ra", "8c", 0.25, 0.25, 0.25], ["Re", "4b", 0.5, 0.5, 0.5], ["O", "24e", 0.2725, 0, 0]], "relaxed_in": "r²SCAN", "starting_structure": "a guess, made by putting other elements into another crystal's structure, with its cell estimated from like compounds, by learned potentials and a fit to DFT's volumes"}, "ground_state": {"method": "r²SCAN", "program": "dft", "energy_above_hull_meV_per_atom": 0, "magnetic_order": "none"}, "notes_on_the_results": {"notes": ["Every transition is moved up by 0.94 eV, which makes the least direct gap 3.34 eV, as in HSE06. That is also its band gap, to within 0.02 eV.", "The transition across r²SCAN's least direct gap, at X, is forbidden or nearly so: its Kane energy 2|p|²/m is under 0.01 eV. The first transition at that point whose mean Kane energy is 1 eV or more lies 0.83 eV higher.", "Direct absorption that is under 1 per μm, but can still matter in a thick piece, begins at the least direct gap of 3.34 eV.", "Up to 10 eV, the mean ε₂, smoothed by 0.1 eV, has peaks of 11 at 5.1 eV and 5.8 at 9.6 eV."]}, "run_times": {"this_property": ["HSE06 single point (10 atoms, 4×4×4 k-mesh): 11 s on 16 vCPUs (Intel Xeon).", "r²SCAN single point with independent-particle optics, 2 runs (10 atoms, 5×5×5 k-mesh): 9 s (1 k-point for the optics, 30 empty bands) and 57 s (46 empty bands, k·p interpolation between the k-points) on 4 vCPUs (Intel Xeon).", "Together these used 7.3 vCPU-minutes."]}}